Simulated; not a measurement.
{"formula": "Mg2MnGa3", "space_group": "Cmcm", "property": "Bader charges", "method": {"name": "r²SCAN, with Bader's analysis of the density", "program": "our DFT code", "known_error": "In our tests on over 100 crystals, our DFT code's and VASP's mean charges of an element differed by 0.01 e in the median, and by about 0.3 e at most, in perchlorates, where our DFT code's match a calculation with all the electrons."}, "notes": ["Sites are numbered by element in the order of the structure's list, and are given only where an element's atoms differ by 0.05 e or more.", "A Bader charge is not an oxidation state: in a salt it's usually smaller, and in an alloy it also counts how the atoms share the space.", "Our own script averages the atoms' charges, and gives any maximum of the density on a bond between two like atoms of a non-metal or metalloid to those atoms.", "Electrons between the atoms, as in an electride, count as an atom's unless the density has a maximum there.", "The remaining notes are on the crystal's structure and ground state.", "r²SCAN can give a metal moments that are too large, or that the real one lacks, and can choose the wrong order."], "structure": {"cell": {"a": 5.459, "b": 8.745, "c": 8.52}, "sites": [["Mg", "8f", 0, 0.3271, 0.0654], ["Mn", "4c", 0, 0.8411, 0.25], ["Ga", "4a", 0, 0, 0], ["Ga", "8g", 0.2344, 0.5895, 0.25]], "relaxed_in": "r²SCAN", "starting_structure": "a calculated one from the Materials Project"}, "values": {"mean_charges_e": {"Mg": 1.55, "Mn": -0.11, "Ga": -0.99}, "charges_of_unlike_sites_e": {"Ga1": -0.93, "Ga2": -1.02}, "mean_basin_volumes_Å3": {"Mg": 6.8, "Mn": 17.2, "Ga": 23.6}}, "ground_state": {"method": "r²SCAN", "program": "our DFT code", "energy_above_hull_meV_per_atom": 0, "magnetic_order": "antiferromagnetic"}, "run_times": {"this_property": ["Our DFT code, r²SCAN single point with Bader charges (12 atoms, 500 k-points, spin-polarised): 66 s on 16 vCPUs (AMD EPYC)."]}}